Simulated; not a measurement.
{"formula": "Sr2Te3O8", "space_group": "C2/c", "property": "large polarons", "method": {"name": "r²SCAN, by Fröhlich's model and Feynman's solution of it, from the band masses, the Born charges and the vibrations at Γ", "program": "dft", "known_error": "In our tests on six simple semiconductors and halides, the electrons' coupling lay within 20% of the value that follows from measurements in five (listed by Devreese, arXiv:cond-mat/0004497) and was half of it in CuCl (whose measured phonon we took from memory), and holes, edges of d or f bands and compounds of Pb, Bi or Po weren't tested."}, "notes": ["Spin–orbit coupling is left out. Where an edge is made of the levels of Te, other than s levels, it can change that carrier's mass severalfold, and the other values change with the mass.", "Masses are in electron masses, at the polar phonons' energy from each band edge, and α is the Fröhlich coupling. The model leaves out short-range forces, which can trap a carrier whatever its α.", "Here k is in the reciprocal vectors of the cell that is given.", "The remaining notes are on the crystal's structure and ground state.", "The gap in r²SCAN is typically 20 to 30% too narrow, by our tests."], "caution": "Some of these results are doubtful; see the notes after them.", "values": {"electron_frohlich_coupling": 5.6, "electron_polaron_binding_meV": null, "electron_polaron_mass_m_e": null, "hole_frohlich_coupling": null, "hole_polaron_binding_meV": null, "hole_polaron_mass_m_e": null, "mean_longitudinal_polar_phonon_meV": 41}, "structure": {"cell": {"a": 14.113, "b": 6.149, "c": 13.058, "beta": 95.86}, "sites": [["Sr", "8f", 0.224, 0.1751, 0.3521], ["Te", "4e", 0, 0.8913, 0.25], ["Te", "8f", 0.1394, 0.1481, 0.0737], ["O", "8f", 0.0568, 0.076, 0.3501], ["O", "8f", 0.1241, 0.0874, 0.6687], ["O", "8f", 0.1951, 0.3312, 0.1753], ["O", "8f", 0.2454, 0.0065, 0.0302]], "relaxed_in": "r²SCAN", "starting_structure": "a guess, made by putting other elements into another crystal's structure, and relaxing or resizing it with learned potentials"}, "ground_state": {"method": "r²SCAN", "program": "dft", "energy_above_hull_meV_per_atom": 40, "magnetic_order": "none"}, "notes_on_the_results": {"notes": ["ε∞ is 2.86 and ε₀ is 7.93, and 1/ε∞ − 1/ε₀, as a mean over directions, is 0.219. The longitudinal polar modes that screen most lie between 15 and 96 meV. One mean stands for them only roughly.", "Electrons, at the zone-boundary point k = (0.5, 0.5, −0.5): the conductivity mass is 1.4, and α uses ⟨√m⟩² = 1.7. Summed over the polar modes, α is 5.60, and with a mean phonon of 40 meV the length √(ħ/2mω) is 7.5 Å. The polaron is bound by 247 meV, and its mass is 17. With the band's anisotropy, the coupling is taken to add to the polaron's mass as α = 6.84 would in a round band. By direction and band, the masses run from about 0.71 to 6.0 or more, so one mass stands for them only roughly. The polaron's binding and mass count as no value, since so strongly coupled a carrier may well trap itself and hop, which a large polaron's model doesn't describe.", "Holes, at a point near k = (0.5, 0.39, −0.5): their bands are flat in some direction, so they have no mass, and the model doesn't apply.", "The lowest vibration at Γ, at 19 cm⁻¹, is too near zero to tell whether the crystal would distort."]}, "run_times": {"this_property": ["r²SCAN DFPT Γ-point phonons, permittivity and Born charges with their ground state (26 atoms, 24 k-points, further k-points of its own for the field's response): 3.0 min on 16 vCPUs (Intel Xeon).", "r²SCAN single point with band energies, 2 runs (26 atoms, 24 k-points): 85 s (bands at 189 k-points) and 2.0 min (bands at 393 k-points) on 16 vCPUs (Intel Xeon).", "r²SCAN single point with band energies (26 atoms, 24 k-points, bands at 1 k-point): 16 s on 4 vCPUs (Intel Xeon).", "Together these used 1.7 vCPU-hours."]}}